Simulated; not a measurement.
{"formula": "Ga2O3", "space_group": "C2/m", "property": "the electronic and static permittivities, Born charges and optical vibrations at Γ", "method": {"name": "the dielectric response, starting from the crystal as relaxed in r²SCAN", "program": "our DFT code", "run_in": "r²SCAN", "as_run": ["Our DFT code calculated the response to a field and the vibrations at Γ by perturbation theory in r²SCAN, for the relaxed crystal."], "by_quantity": ["birefringence: r²SCAN, of the electrons alone, at long wavelengths; in size", "refractive index: r²SCAN, of the electrons alone, at long wavelengths"], "in_general": "Perturbation theory gives the electronic permittivity and, except in most magnets, the Born charges. Where it can't take the ground state's functional, another stands in. Harmonic vibrations give the ions' part. Against measurements, r²SCAN's electronic permittivity was typically 5% off (HSE06's 2%), at worst 31% high or 66% low, and the top frequency 3%. Across 120 crystals, r²SCAN's static permittivity was typically 4% off below 20, and 21% above. Our DFT code gives the electrons' response and force constants. A repeat uses VASP. Our own scripts take slopes where runs give only forces or Berry phases, impose symmetry and sum rules, find the modes, and apply Gonze and Lee's formulas."}, "notes": ["Our DFT code calculated the response to a field and the vibrations at Γ by perturbation theory in r²SCAN, for the relaxed crystal."], "values": {"electronic_permittivity": 3.77, "static_permittivity": 10.9, "refractive_index": 1.943, "birefringence": 0.032, "lowest_optical_vibration_at_Γ_in_cm⁻¹": 111, "highest_vibration_at_Γ_without_the_longitudinal_shift_in_cm⁻¹": 761, "highest_vibration_at_Γ_with_the_longitudinal_shift_in_cm⁻¹": 791}, "structure": {"cell": {"a": 12.257, "b": 3.039, "c": 5.808, "beta": 103.8}, "sites": [["Ga", "4i", 0.0905, 0, 0.2948], ["Ga", "4i", 0.3413, 0, 0.1855], ["O", "4i", 0.1642, 0, 0.6091], ["O", "4i", 0.1733, 0, 0.0635], ["O", "4i", 0.4963, 0, 0.7562]], "relaxed_in": "r²SCAN", "starting_structure": "a measured one from the Crystallography Open Database"}, "notes_on_the_results": {"notes": ["Electronic permittivity ε∞, with the ions held: 3.83 along b, and from 3.70 to 3.80 in the plane of a and c, with a mean of 3.77. Well below the gap and above the vibrations, the mean gives a refractive index of 1.943, and the birefringence is 0.032.", "Born charges in e, as means over directions: Ga1 +2.90 (principal values +2.63, +2.89 and +3.16), Ga2 +3.28, O1 −2.02 (principal values −2.49, −2.11 and −1.47), O2 −2.17 (principal values −2.49, −2.05 and −1.97), O3 −1.98 (principal values −2.32, −2.26 and −1.36).", "Static permittivity, with the ions free and the cell held: 10.4 along b, and from 10.0 to 12.4 in the plane of a and c, with a mean of 10.9. Of the 7.17 that the ions add to the mean, 1.87 comes from the vibration at 209 cm⁻¹ (kinetic energy 84% O and 16% Ga), 1.14 from that at 297 cm⁻¹ (92% O) and 1.07 from that at 428 cm⁻¹ (86% O and 14% Ga). The polar vibrations' mean frequency, weighted by what each adds and taken over inverse squares, is 292 cm⁻¹.", "Optical vibrations at Γ, without the longitudinal shift, run from 111 to 761 cm⁻¹, and number 27. The lowest one's kinetic energy is 90% Ga, and the highest one's 98% O. With the field that a long polar wave brings, the highest frequency in any direction is 791 cm⁻¹, and that vibration's kinetic energy is 86% O and 14% Ga."]}, "run_times": {"this_calculation": ["Our DFT code, r²SCAN DFPT Γ-point phonons, permittivity and Born charges with their ground state (10 atoms, 96 k-points, 10×10×10 k-mesh for the field's response in a reduced basis): 10 min on 16 vCPUs (AMD EPYC)."]}}